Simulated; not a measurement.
{"formula": "Eu2Ta2O7", "space_group": "Cmcm", "property": "magnetic ordering temperature, exchange couplings and magnons", "method": {"name": "r²SCAN+U (U = 5.4 eV on Eu) linear response, with a classical Monte Carlo", "program": "The DFT code and UppASD 6.0.2"}, "notes": ["These values belong to the calculated collinear order, which may well not be the real one, and another order would have others.", "The spins are turned slightly, with all the electrons free to relax, and the energy is mapped on E = −Σ J e·e over pairs of unit vectors, so a positive J favours parallel spins.", "The model leaves out anisotropy, which can hold a collinear order against a small gain.", "The Curie–Weiss temperature is much rougher than an ordering temperature, and can have the wrong sign where couplings compete.", "A coupling's neighbours are the number of such pairs that an atom of its first site has, on average.", "An element's sites are numbered as they come in the structure.", "The values leave out spin–orbit coupling.", "The remaining notes are on the crystal's structure and ground state.", "r²SCAN can make the volume of a compound of divalent Eu 5% too small.", "r²SCAN can choose the wrong magnetic order in a metal."], "caution": "Some of these results are doubtful; see the notes after them.", "structure": {"cell": {"a": 3.969, "b": 27.15, "c": 5.643}, "sites": [["Eu", "4c", 0, 0.2845, 0.25], ["Eu", "4c", 0, 0.5555, 0.25], ["Ta", "4c", 0, 0.1593, 0.25], ["Ta", "4c", 0, 0.9457, 0.25], ["O", "4a", 0, 0, 0], ["O", "4c", 0, 0.4516, 0.25], ["O", "4c", 0, 0.6517, 0.25], ["O", "8f", 0, 0.1001, 0.0124], ["O", "8f", 0, 0.2079, 0.0082]], "relaxed_in": "r²SCAN", "starting_structure": "a measured one from the Crystallography Open Database"}, "values": {"curie_temperature_K": null, "mean_field_temperature_K": null, "curie_weiss_temperature_K": 2.1, "model_keeps_the_order": false, "magnon_bandwidth_meV": null, "mean_spins_with_what_they_induce_μB": {"Eu1": 7.0, "Eu2": 7.0}, "chief_couplings": [{"pair": "Eu1–Eu1", "distance_Å": 3.93, "neighbours": 4, "J_meV": -0.05}, {"pair": "Eu1–Eu1", "distance_Å": 3.97, "neighbours": 2, "J_meV": 0.09}, {"pair": "Eu2–Eu2", "distance_Å": 3.97, "neighbours": 2, "J_meV": 0.12}, {"pair": "Eu2–Eu2", "distance_Å": 4.13, "neighbours": 2, "J_meV": 0.05}, {"pair": "Eu2–Eu2", "distance_Å": 5.73, "neighbours": 4, "J_meV": 0.09}, {"pair": "Eu1–Eu2", "distance_Å": 5.18, "neighbours": 2, "J_meV": 0.04}, {"pair": "Eu1–Eu2", "distance_Å": 6.53, "neighbours": 6, "J_meV": 0.02}]}, "ground_state": {"method": "r²SCAN", "program": "dft", "energy_above_hull_meV_per_atom": 0, "magnetic_order": "ferromagnetic", "kind_of_order_is_decided_in_this_method": false}, "notes_on_the_results": {"notes": ["Europium's couplings are weak, so they can be sensitive to the PAW data, to the U, and to the orbitals on which that acts, which here are orthogonalised pseudo-atomic ones.", "In this calculation it is an insulator, with a gap of 0.18 eV. That is judged on a k-mesh, between whose points so narrow a gap may close.", "All of one atom's couplings add up to: Eu1 +0.05, Eu2 +1.04 meV. The model fades them out between 7 and 14 Å, and each sum is of the faded ones, though the chief couplings are given whole.", "Cooled in UppASD, the model ends in another collinear order, 0.08 meV per spin below this order. That gain is 21.8% of the cooled state's energy. In that state the Eu1–Eu1 pairs at 3.93 Å that are parallel in this order have a mean cosine of −1.00, and the Eu1–Eu2 pairs at 6.53 Å that are parallel in this order have a mean cosine of +0.33.", "In a classical Monte Carlo (UppASD) the cooled state orders at 2.3 K, against 3.4 K in mean field. Since that state isn't the collinear order that was calculated, neither of its temperatures is given as a value. Couplings from small turns may not hold so far from the calculated order, so they suggest only that turning some spins would lower it.", "The response is on a k-mesh of 100 points, with a smearing of 0.05 eV. The DFT code warned that this smearing is too wide for a gap on that mesh, so the couplings may be far from those at 0 K.", "The remaining notes are on the crystal's structure and ground state.", "The magnetic order is undecided, since the lowest states are too close to rank with confidence.", "r²SCAN puts europium's filled 4f states too high, which often closes a gap, and then makes its magnetic order unreliable. In that functional the crystal's electrons nearly fill whole bands, so the real one may well be a semiconductor."]}, "run_times": {"this_property": ["r²SCAN+U single point (22 atoms, 60 k-points, spin-polarised, light settings): 34 s on 4 vCPUs (AMD EPYC).", "r²SCAN+U single point with exchange couplings (22 atoms, 100 k-points, spin-polarised): 11 min on 16 vCPUs (Intel Xeon).", "UppASD, classical Heisenberg Monte Carlo temperature scan with the model's ground state (4 spins and 304 couplings per cell, supercells of some thousands of spins): 3.9 min on 2 vCPUs (AMD EPYC).", "Together these used 3.0 vCPU-hours."]}}